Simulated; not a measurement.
{"formula": "K3MnBr5", "space_group": "I4/mcm", "property": "refractive index and optical absorption", "method": {"name": "r²SCAN+U+rVV10 by independent particles, moved to HSE06's gap, without excitons, local fields, phonons or spin–orbit coupling", "program": "dft", "known_error": "We have no test on magnets, and in our tests on 54 other crystals with direct gaps over 1.2 eV, it missed the refractive index measured below the gap by 3% on average."}, "notes": ["In a magnet one shift for all transitions is crude, and those within an ion's own shell, which colour many such crystals, are missing.", "The onsets share the error of HSE06's gap. We have no test on such salts of divalent manganese, and in our tests on ten ionic halides without moments, to which it gave 4 to 6 eV, HSE06 was 1.1 to 2.6 eV narrower than the measured band gap.", "Coordinates of k are in the reciprocal axes of the conventional cell.", "The remaining notes are on the crystal's structure and ground state.", "In our tests on five chlorides and bromides, the gap in r²SCAN with a U was up to 1.5 eV too narrow.", "r²SCAN+U+rVV10 can choose the wrong magnetic order, or give one to a crystal that really has none."], "structure": {"cell": {"a": 8.697, "c": 15.09}, "sites": [["K", "4a", 0, 0, 0.25], ["K", "8h", 0.1541, 0.6541, 0], ["Mn", "4b", 0, 0.5, 0.25], ["Br", "4c", 0, 0, 0], ["Br", "16l", 0.1575, 0.6575, 0.3533]], "relaxed_in": "r²SCAN+U+rVV10 (U = 1.7 eV on Mn)", "starting_structure": "a calculated one from the Alexandria database"}, "values": {"refractive_index_at_long_wavelengths": 1.72, "electronic_permittivity": 2.97, "refractive_index_at_589_nm": 1.76, "refractive_index_at_589_nm_by_polarisation": {"across c": 1.75, "along c": 1.77}, "birefringence_at_long_wavelengths": 0.015, "birefringence_at_589_nm": 0.017, "abbe_number": 33, "onset_of_direct_absorption_at_1_per_μm_eV": 4.93, "onset_above_band_gap_eV": 0.2, "onset_of_direct_absorption_at_10_per_μm_eV": 5.06, "direct_absorption_at_589_nm_per_μm": 0, "efficiency_of_an_ideal_solar_cell_0.5_μm_thick_by_direct_absorption_percent": 0.0}, "ground_state": {"method": "r²SCAN+U+rVV10", "program": "dft", "energy_above_hull_meV_per_atom": 33, "magnetic_order": "antiferromagnetic"}, "notes_on_the_results": {"notes": ["Every transition is moved up by 0.62 eV, which makes the least direct gap 4.86 eV, as in HSE06. The band gap in HSE06 is 4.73 eV, and without phonons nothing is absorbed between the two.", "The transition across r²SCAN+U+rVV10's least direct gap, at the zone-boundary point k = (0, 0, 1), is forbidden or nearly so: its Kane energy 2|p|²/m is under 0.01 eV. The first transition at that point whose mean Kane energy is 1 eV or more lies 1.70 eV higher.", "The polarisations' onsets lie close together: their spread, from where one reaches 1 per μm to where all do, is 0.01 eV.", "Up to 12 eV, the mean ε₂, smoothed by 0.1 eV, has peaks of 0.89 at 5.2 eV, 1.9 at 6.6 eV, 5.3 at 8.3 eV and 4.4 at 9.2 eV."]}, "run_times": {"this_property": ["HSE06 single point with band energies (18 atoms, 16 k-points, bands at 3 k-points, spin-polarised): 1.9 min on 16 vCPUs (Intel Xeon).", "r²SCAN+U+rVV10 single point with independent-particle optics (18 atoms, 75 k-points, 186 bands, k·p interpolation between the k-points, spin-polarised): 2.0 min on 16 vCPUs (Intel Xeon).", "r²SCAN+U+rVV10 single point with independent-particle optics (18 atoms, 75 k-points, 1 k-point for the optics, 58 empty bands, spin-polarised): 75 s on 16 vCPUs (Intel Xeon).", "Together these used 83 vCPU-minutes."]}}